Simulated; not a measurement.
{"fragment": "SiHCl2", "formula": "SiHCl2", "covered_by": "CH3O*, 12 in the cell, or 7.9 a nm²", "face": "TaSi₂(10-12)", "about": "Part of a network of reactions for the thermal atomic layer deposition of TaSi2 on itself. The slab was cut from the crystal at rev-vdW-DF2's lattice (a = 4.800, c = 6.586 Å), and is 7.6 Å thick, with its lowest 52% of atoms held and Si outermost. In rev-vdW-DF2 it had the lowest surface energy of 24 endings of 6 low-index faces that aren't polar, each in its smallest cell, at chemical potentials midway between those of the film's equilibria with its two neighbouring solids. In rev-vdW-DF2's tests of this slab with Cl, CO and an adatom, a finer k-mesh than the energies' moved an energy of adsorption by up to 0.009 eV (0.6%), a wider cell (where the site was the same) by 0.01 eV (0.7%), and more held layers by 0.06 eV (3.8%), where the percentages are of those energies' mean size.", "method": "Plane-wave PAW DFT in our DFT code. rev-vdW-DF2 made the structures and vibrations, from starts that learned potentials proposed, and r²SCAN+rVV10, optB88-vdW and RPBE are single points on those structures. optB88-vdW is close kin to rev-vdW-DF2, so their agreement shows little. RPBE has no dispersion, so it binds large fragments too weakly, to the slab and to each other. A star marks what is adsorbed. Energies are electronic, with no zero-point energy unless they say so. PET-MAD ran with D3 dispersion. The slab is Ta27Si60, with its lowest 45 atoms held, in a cell of 1.53 nm² by 25 Å, with a dipole correction. Its k-mesh is 2×2 shifted for structures and 3×3 shifted for energies, which are extrapolated from a Gaussian smearing of 0.2 eV. Each energy had a search for lower electronic states. rev-vdW-DF2's also tested for a magnet, and the other methods have spin only where it found one. In a bond or a structure the slab's atoms are marked (s) and the layer's (l), and z is from the slab's highest atom under the layer alone. Atoms count as bonded within 1.22 times the sum of their covalent radii plus 0.1 Å, and hollows of different stacking aren't told apart. Wavenumbers are with the slab held still, so by the reduced mass the stretch of a bond to one of its atoms is too low, by up to about half where that atom is much the lighter. The layer is held still too, so the stretch of a heavy atom's bond to one of its light atoms can be several times too low. The layer's copies are spectators, and whatever the equation names is added to them. Every structure has that same count, which stay whole on the slab but are arranged anew, and its energy is taken against the layer alone, as its own search arranged it, which needn't be the lowest way. What is added can squeeze the spectators into the rest of a small cell, which can cost more than on a wide face at this coverage. Only a metal atom that is added, bare or in a complex, may bond to spectators, and not if one of its ligands is their like. Any other bond to one counts as another species, and so as another step. Whether such a layer would form, or last at a process's temperature, isn't tested here.", "the_layer_alone_in_rev-vdW-DF2": {"copies_by_their_bonds": {"O to 1 Si and 1 Ta": 7, "O to 1 Si": 5}, "it_rebuilds_the_face": "It moves atoms of the slab by up to about 1.5 Å."}, "known_errors": ["Against 9 binding energies of H, O and small molecules on Ru, Rh and Ir, derived from measurements, the mean absolute error was 0.33 eV (29% of the mean size) in rev-vdW-DF2, 0.49 (43%) in r²SCAN+rVV10, 0.33 (29%) in optB88-vdW and 0.29 (25%) in RPBE. In rev-vdW-DF2, all of them were too strong. RPBE's error is mostly that of NH₃ and two alkanes, which it binds too weakly or not at all. In rev-vdW-DF2, 7 differences between them of over 0.2 eV (0.61 on average) were 25% off, and 100% had the right sign. So rev-vdW-DF2 missed our pass mark (0.2 eV and 25%, with differences under 50% off and 85% right in sign). Trends between faces are barely tested. No measured case had a halogen, a precursor or a large ligand, or was on Mo or a compound.", "That check is of clean faces. Among spectators only two values were checked, water's binding among O on Ru and CO's barrier to burning among O on Rh (with 0.44 of a layer, against the measured 0.5), and the mean absolute error was 0.18 eV (20% of the mean size) in rev-vdW-DF2, 0.33 (37%) in r²SCAN+rVV10, 0.18 (21%) in optB88-vdW and 0.27 (30%) in RPBE. These are too few for a pass.", "A lower arrangement may exist. A fragment that is no step's reactant has seldom had such a start.", "Of 161 random states and tops on covered faces, a search twice as long from another seed found one lower by over 0.1 eV for 29 (18%), by 1.12 eV at most, and only a higher one for 25. It found one for 1 of the 2 that had none.", "In 14 random cases with no spin in the narrower cells, VASP's r²SCAN+rVV10 gave the saddles' heights over their two ends within 0.008 eV of this program's on average (1.0% of their mean size), and 0.04 eV at worst."], "search": "The learned potential PET-MAD relaxed 118 starts, and then 64 changes to the lowest. Some were set aside, as one of the slab's atoms left its site (22 starts); it broke up (15 starts); it bonded to a spectator (6 starts); a spectator rose out of contact with the slab (5 starts); two spectators came within bonding distance (1 start). Another learned potential relaxed the lowest again. DFT relaxed 3 of the proposed structures.", "reaction": "2 HCl(g) + SiH4(g) → SiHCl2* + 2.5 H2(g)", "its_energy_eV": {"covered": {"rev-vdW-DF2": -1.86, "r²SCAN+rVV10": -2.01, "optB88-vdW": -1.8, "RPBE": -0.08, "range": "1.93 eV, 134% of their mean size (0.21 eV without RPBE)", "signs": "agree"}, "clean": {"rev-vdW-DF2": -2.46, "r²SCAN+rVV10": -2.57, "optB88-vdW": -2.48, "RPBE": -1.51}}, "rise_from_the_clean_face_eV": {"rev-vdW-DF2": 0.6, "r²SCAN+rVV10": 0.56, "optB88-vdW": 0.67, "RPBE": 1.43, "range": "0.87 eV, 107% of their mean size (0.11 eV without RPBE)", "signs": "agree"}, "in_rev-vdW-DF2": {"bonded": "Si to 1 Si and 2 Ta; H to 1 Ta", "bonded_on_the_clean_face": "Si to 1 Si and 1 Ta; H to 1 Ta", "bonds_to_the_slab_Å": {"Si2–Ta(s)": [2.62, 2.62], "Si2–Si(s)": [2.69], "H3–Ta(s)": [1.83]}, "own_bonds_Å": {"Cl1–Si2": 2.18, "Si2–H3": 1.79, "Si2–Cl4": 2.18}, "bader_charge_e": -0.79, "bader_charges_e": {"Cl1": -0.74, "Si2": 1.12, "H3": -0.46, "Cl4": -0.72}, "work_function_eV": {"the_layer_alone": 3.02, "with_it": 3.21}, "wavenumbers_cm-1": "91 123 140 146 162 252 258 353 407 432 749 1712", "to_the_nearest_spectators_Å": ["Cl1–H(l) 2.69", "Cl1–H(l) 2.75", "Cl1–H(l) 2.76"], "structure_Å": "Cl1 0.00 0.00 1.26; Si2 -0.50 -1.64 -0.09; H3 1.00 -2.62 -0.11; Cl4 -0.85 -2.91 1.64; Ta(s) -1.91 -1.51 -2.29; Ta(s) 1.09 -2.60 -1.94; Si(s) -1.33 -3.85 -1.37; H(l) 1.74 -1.88 2.09; H(l) 2.69 0.19 1.81; H(l) 1.63 2.20 0.87"}, "doubts": ["Some of these results are doubtful; see the notes after them."], "notes_on_the_results": {"doubts": ["SiHCl2*, with the layer, moves an atom of the slab by about 0.99 Å, so it doesn't simply lie on the face as that was cut.", "In rev-vdW-DF2 1 of 5 starts of SiHCl2* on the clean face didn't stay as they were. The lowest of those became SiCl* + Cl* + H*, 0.55 eV below the given state, which may be short-lived."]}, "run_times": ["a search for a fragment's layers with the learned potential PET-MAD (197 atoms): 11,168 s on 16 vCPUs (AMD EPYC).", "anneals by molecular dynamics, and relaxations with a learned potential, and not DFT (147 atoms): 72 s on one shared H100.", "relaxations with a learned potential, and not DFT, 2 runs (147 to 151 atoms): 2 to 4 s each on one shared H100.", "rev-vdW-DF2 relaxation of a slab in our DFT code, 8 runs (147 to 151 atoms): 308 to 1,788 s each on 16 vCPUs (AMD EPYC, Intel Xeon).", "rev-vdW-DF2 single point on a slab in our DFT code, with a search for lower electronic states, 5 runs (147 to 151 atoms): 45 to 538 s each on 16 vCPUs (AMD EPYC, Intel Xeon).", "a search for a fragment's poses with the learned potential PET-MAD (91 atoms): 529 s on 16 vCPUs (AMD EPYC).", "a search for a fragment's poses among spectators with the learned potential PET-MAD (151 atoms): 2,329 s on 16 vCPUs (Intel Xeon).", "r²SCAN+rVV10 single point on a slab in our DFT code, with a search for lower electronic states, 3 runs (147 to 151 atoms): 237 to 399 s each on 16 vCPUs (AMD EPYC, Intel Xeon).", "optB88-vdW single point on a slab in our DFT code, with a search for lower electronic states, 3 runs (147 to 151 atoms): 154 to 285 s each on 16 vCPUs (AMD EPYC, Intel Xeon).", "RPBE single point on a slab in our DFT code, with a search for lower electronic states, 3 runs (147 to 151 atoms): 90 to 173 s each on 16 vCPUs (AMD EPYC, Intel Xeon).", "rev-vdW-DF2 force constants of an adsorbate by finite differences in our DFT code (151 atoms): 1,261 s on 16 vCPUs (Intel Xeon)."]}